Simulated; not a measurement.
{"formula": "Sr2IrAuC", "space_group": "P4/mmm", "property": "band gap", "method": {"name": "HSE06, without phonons or spin–orbit coupling", "program": "dft", "known_error": "In our tests HSE06 closed several narrow gaps, of up to 0.3 eV, and an optical one of 0.75 eV. A zero can also be false where the real crystal has a lower symmetry."}, "values": {"band_gap_eV": 0.0, "band_gap_with_spin_orbit_eV": null}, "structure": {"cell": {"a": 5.488, "c": 3.836}, "sites": [["Sr", "2e", 0, 0.5, 0.5], ["Ir", "1a", 0, 0, 0], ["Au", "1c", 0.5, 0.5, 0], ["C", "1b", 0, 0, 0.5]], "relaxed_in": "r²SCAN", "starting_structure": "a calculated one from the Alexandria database"}, "ground_state": {"method": "r²SCAN", "program": "dft", "energy_above_hull_meV_per_atom": 25, "band_gap_eV": 0.0, "band_gap_with_spin_orbit_eV": 0.0, "magnetic_order": "none"}, "notes_on_the_results": {"notes": ["HSE06 with spin–orbit coupling wasn't run, since so plain a metal would have no gap with it either."]}, "run_times": {"this_property": ["HSE06 single point with band energies (5 atoms, 175 k-points, bands at 11 k-points): 13 s on 16 vCPUs (AMD EPYC)."]}}